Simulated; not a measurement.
{"formula": "C9H11NO4S", "space_group": "P2_1", "property": "refractive index and optical absorption", "method": {"name": "r²SCAN+rVV10 by independent particles, moved to HSE06's gap, without excitons, local fields, phonons or spin–orbit coupling", "program": "dft", "known_error": "In our tests on three crystals of molecules or rare-gas atoms the refractive index was 6 to 9% too high, partly because their relaxed cells are denser than the measured ones."}, "notes": ["Local fields, which are strong in a molecule or a molecular ion, would lower the index most along its bonds, and can halve the birefringence, though they hardly changed a carbonate's.", "The onsets rest on HSE06's gap, which is too narrow in such crystals, and leave out excitons, which lower a real edge and so take back much of that error, or reverse it. In our two tests, that gap lay 0.3 and 0.4 eV above the measured edge of absorption.", "Coordinates of k are in the reciprocal axes of the conventional cell.", "The remaining notes are on the crystal's structure and ground state.", "In a crystal of molecules, the gap in r²SCAN+rVV10 was typically 35 to 45% narrower than by G₀W₀ in our tests."], "values": {"refractive_index_at_long_wavelengths": 1.7, "electronic_permittivity": 2.87, "refractive_index_at_589_nm": 1.73, "refractive_index_at_589_nm_by_polarisation": {"along b": 1.68, "at 33° from a": 1.69, "at 22° from c": 1.8}, "birefringence_at_long_wavelengths": 0.105, "birefringence_at_589_nm": 0.114, "abbe_number": 31, "onset_of_direct_absorption_at_1_per_μm_eV": 5.26, "onset_above_band_gap_eV": 0.1, "onset_of_direct_absorption_at_10_per_μm_eV": 5.28, "direct_absorption_at_589_nm_per_μm": 0, "efficiency_of_an_ideal_solar_cell_0.5_μm_thick_by_direct_absorption_percent": 0.0}, "structure": {"cell": {"a": 9.62, "b": 4.896, "c": 10.539, "beta": 100.78}, "sites": [["C", "2a", 0.0386, 0, 0.1344], ["C", "2a", 0.1302, 0.107, 0.5876], ["C", "2a", 0.1743, 0.1084, 0.4691], ["C", "2a", 0.1934, 0.9318, 0.685], ["C", "2a", 0.2643, 0.1304, 0.1015], ["C", "2a", 0.2809, 0.9328, 0.447], ["C", "2a", 0.3004, 0.7574, 0.6619], ["C", "2a", 0.345, 0.7558, 0.5437], ["C", "2a", 0.3831, 0.3323, 0.1412], ["H", "2a", -0.0137, 1.0092, 0.0335], ["H", "2a", 0.0341, 0.5636, 0.8044], ["H", "2a", 0.0476, 0.2456, 0.6044], ["H", "2a", 0.0772, 0.7933, 0.1587], ["H", "2a", 0.126, 0.2486, 0.3941], ["H", "2a", 0.1639, 0.9358, 0.7793], ["H", "2a", 0.3163, 0.9328, 0.3553], ["H", "2a", 0.3525, 0.5236, 0.0907], ["H", "2a", 0.3937, 0.3767, 0.2444], ["H", "2a", 0.4279, 0.6173, 0.5277], ["H", "2a", 0.4321, 0.8676, 0.9412], ["O", "2a", 0.1553, 0.1899, 0.1588], ["O", "2a", 0.2642, 0.9396, 0.0284], ["O", "2a", 0.2766, 0.4398, 0.854], ["O", "2a", 0.4754, 0.3597, 0.7358], ["N", "2a", 0.4865, 0.7355, 0.893], ["S", "2a", 0.3837, 0.5434, 0.7884]], "relaxed_in": "r²SCAN+rVV10", "starting_structure": "a measured one from the Crystallography Open Database"}, "ground_state": {"method": "r²SCAN+rVV10", "program": "dft", "energy_above_hull_meV_per_atom": 233, "magnetic_order": "none"}, "notes_on_the_results": {"notes": ["Every transition is moved up by 0.83 eV, which makes the least direct gap 5.26 eV, as in HSE06. The band gap in HSE06 is 5.16 eV, and without phonons nothing is absorbed between the two.", "The transition across r²SCAN+rVV10's least direct gap, at a point near k = (0.43, 0, −0.3), is allowed: its Kane energy 2|p|²/m is 1.61 eV, as a mean over polarisations. That is summed over the 2 transitions within about 0.03 eV of the lowest. Another strong transition lies only 0.10 eV higher, and isn't counted.", "The polarisations' onsets lie close together: their spread, from where one reaches 1 per μm to where all do, is 0.02 eV.", "Up to 12 eV, the mean ε₂, smoothed by 0.1 eV, has peaks of 4.0 at 5.8 eV and 1.1 at 7.7 eV.", "The remaining notes are on the crystal's structure and ground state.", "Its volume ends 8% smaller than in the measured structure from which it began. The calculation leaves out thermal and zero-point expansion."]}, "run_times": {"this_property": ["HSE06 single point with band energies (52 atoms, 12 k-points, bands at 9 k-points): 50 s on 16 vCPUs (AMD EPYC).", "r²SCAN+rVV10 single point with independent-particle optics (52 atoms, 36 k-points, 18-point k-mesh for the optics, 204 bands, k·p interpolation between the k-points): 38 s on 16 vCPUs (AMD EPYC).", "r²SCAN+rVV10 single point with independent-particle optics (52 atoms, 36 k-points, 1 k-point for the optics, 77 empty bands): 32 s on 16 vCPUs (AMD EPYC).", "Together these used 32 vCPU-minutes."]}}